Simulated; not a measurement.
{"formula": "La2SnGe", "space_group": "P2_1/m", "property": "orbital make-up of the electronic states", "method": {"name": "r²SCAN, with Löwdin's projections of the states", "program": "our DFT code", "known_error": "In our tests on 61 crystals, our DFT code and VASP agreed within 0.05 eV on a centre and 1 point on a share nine times in ten, but another choice of orbitals often changes a share by 10 to 60% of itself, and typically moves a centre by 0.1 eV, or by 0.3 for an early metal's d and 0.7 for a metal's p."}, "notes": ["Our DFT code projects the states on free atoms' orbitals, made orthogonal by Löwdin's method, and our own script averages over energy, so counts and shares are approximate.", "A shell's centre is the mean energy of the middle 80% of its filled states, over all its element's atoms, and its marks are the means around their 10% and 90% points. Its count includes its share of the bonds, so a formally empty shell has one too.", "Energies are from the Fermi level, and states are counted down to −12 eV, or −17 for La 5d, Sn 5s, Sn 5p, Ge 4s and Ge 4p. A shell may have gaps between its marks, so its centre is a mean and needn't be a level. Weight in a distant band can pull a mark far out, and the centre too.", "Densities of states are of both spins, and are converged to about 5%, except beside narrow peaks and in dips. Those at the Fermi level are averaged over about 0.1 eV, so beside a steep edge they take in its tail.", "The rest of the states lies in shells that aren't named, such as most elements' outer s, or in no orbital, as between the atoms. Most metals' empty p shells aren't projected on, so their neighbours' counts and shares take in part of that weight.", "The d shell of La is wide enough to take in part of the neighbours' states, so its weight in the filled states and at the Fermi level can be too high.", "The f shell of La is empty in the free atom, so its count is mixed in from other states, and its weight in the filled states and at the Fermi level depends much on the projection.", "These states are calculated without spin–orbit coupling, which would split Sn 5p."], "structure": {"cell": {"a": 6.323, "b": 4.269, "c": 9.212, "beta": 107.09}, "sites": [["La", "2e", 0.1951, 0.25, 0.4238], ["La", "2e", 0.7176, 0.25, 0.9382], ["Sn", "2e", 0.6274, 0.25, 0.2893], ["Ge", "2e", 0.1225, 0.25, 0.7932]], "relaxed_in": "r²SCAN", "starting_structure": "a calculated one from the Alexandria database"}, "values": {"filled_shells": {"La 5d": {"electrons_per_atom": 2.2, "centre_eV": -1.69, "lower_mark_eV": -6.1, "upper_mark_eV": -0.2}, "La 4f": {"electrons_per_atom": 0.1, "centre_eV": -1.52, "lower_mark_eV": -4.7, "upper_mark_eV": -0.2}, "Sn 5s": {"electrons_per_atom": 1.3, "centre_eV": -7.24, "lower_mark_eV": -9.3, "upper_mark_eV": -5.1}, "Sn 5p": {"electrons_per_atom": 2.7, "centre_eV": -2.14, "lower_mark_eV": -4.7, "upper_mark_eV": -0.9}, "Ge 4s": {"electrons_per_atom": 1.4, "centre_eV": -8.23, "lower_mark_eV": -9.4, "upper_mark_eV": -5.6}, "Ge 4p": {"electrons_per_atom": 2.8, "centre_eV": -2.16, "lower_mark_eV": -4.5, "upper_mark_eV": -0.9}}, "states_at_the_fermi_level_per_eV_per_atom": 0.72, "mean_states_per_eV_per_atom_in_ranges_from_the_fermi_level": {"−1.5 to 0 eV": 0.62, "−0.3 to 0 eV": 0.84, "0 to 0.3 eV": 0.69, "0 to 1.5 eV": 0.76}, "shares_at_the_fermi_level_percent": {"La 5d": 72, "Sn 5p": 9, "Ge 4p": 9, "La 4f": 5, "the rest": 5}, "states_at_the_fermi_level_per_eV_per_atom_of_its_element": {"La 5d": 1.03, "La 4f": 0.072, "Sn 5s": 0.01, "Sn 5p": 0.27, "Ge 4s": 0.011, "Ge 4p": 0.25}}, "ground_state": {"method": "r²SCAN", "program": "our DFT code", "energy_above_hull_meV_per_atom": 23, "magnetic_order": "none"}, "notes_on_the_results": {"notes": ["Within 1.5 eV of the Fermi level the density of states, per eV and atom and averaged over about 0.1 eV, is highest (1.69) at the upper end of that range. Within 1.5 eV of the Fermi level it is lowest (0.21) at −0.95 eV."]}, "run_times": {"this_property": ["Our DFT code, r²SCAN single point with density of states (8 atoms, 192 k-points, 1,320-point k-mesh for the density of states): 43 s on 16 vCPUs (AMD EPYC)."]}}